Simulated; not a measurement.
{"formula": "GaAs", "space_group": "F-43m", "property": "point defect", "of": {"defect": "interstitial Mg"}, "method": {"name": "DD-RSH-CAM supercell at one k-point, with the atoms relaxed from where r²SCAN left them after a search in PBEsol, and corrected for its size, with r²SCAN's changes of energy in a larger supercell of 128 atoms", "program": "VASP 6.6.1, with our DFT code for the band gap and the permittivities, and pydefect 0.10.1 for the correction", "known_error": "This sort of defect wasn't checked systematically, but donors' levels deeper than 0.1 eV were 0.4 eV from measured ones on average, and anion vacancies' 0.2 eV; those tests had no larger supercell and no relaxation in the hybrid. This method failed a later check on impurities of many sorts, though it would have passed without the cases in Ge. It missed 6 of 24 measured levels, and we allowed at most a fifth. With each missed one put at a band edge, it was off by 19% of the gap on average, and a guess of mid-gap by 28%. That leaves out 82 more, which it hadn't settled or hadn't been run for. Of the 17 in hosts other than Ge it missed 3, and was off by 14%, against that guess's 25%."}, "notes": ["Only its likeliest places were calculated, so a lower one may have been missed. Only the nearest neighbours are listed, so longer bonds may be left out.", "A shallow level's depth isn't the hybrid's own, since the model takes its mass and permittivity from the study in r²SCAN."], "values": {"host_band_gap_eV": 1.53, "stable_charges": [2, 1, 0], "transition_levels": [{"charges": "+2/+1", "above_valence_band_eV": 1.51, "below_conduction_band_eV": 0.02, "kind": "shallow donor"}, {"charges": "+1/0", "above_valence_band_eV": 1.53, "below_conduction_band_eV": 0.0, "kind": "shallow donor"}]}, "structure": {"cell": {"a": 5.666}, "sites": [["Ga", "4a", 0, 0, 0], ["As", "4c", 0.25, 0.25, 0.25]], "relaxed_in": "r²SCAN", "starting_structure": "a measured one from the Crystallography Open Database"}, "ground_state": {"method": "r²SCAN", "program": "our DFT code", "energy_above_hull_meV_per_atom": 0, "magnetic_order": "none"}, "notes_on_the_results": {"notes": ["Charges from +2 to −2 were calculated, in a supercell of 54 atoms whose images lie 12.0 Å apart. There, at one mean-value k-point, away from Γ, VASP relaxed 15 defect structures with PBEsol, and then, with r²SCAN, the best at each charge that the defect held. A relaxation stops, often at its first step in the second functional, once it is predicted to gain under 4 meV more in the first or 8 meV in the second, and that gain is counted. One that runs out of steps may have up to 50 meV left. The size correction (after Kumagai and Oba) uses a static permittivity of 13.6.", "VASP then relaxed the perfect cell and six of the defect's structures in DD-RSH-CAM, on the same lattice. The perfect cell's atoms hardly moved. The valence-band top is the perfect cell's highest level, moved by r²SCAN's step from its k-point to the true top, and the gap of 1.5 eV is DD-RSH-CAM's by our DFT code. DD-RSH-CAM's share of exact exchange falls from 100% at short range to 9% at long range, which is the inverse of the crystal's electronic permittivity, and is half way between at 0.4 Å.", "With r²SCAN, VASP also relaxed the states that are stable or nearly so in a larger supercell, of 128 atoms whose images lie 16.0 Å apart, and corrected them likewise. That changed their energies by −0.02 eV at +2. DD-RSH-CAM wasn't run in that cell, and its energies at those charges are given the same changes.", "As the Fermi level rises through the gap, the defect's charge goes from +2 to +1, then 0. (+2/+1) is shallow: no deeper state of its electron was found, and a hydrogen-like model with a calculated band mass of 0.072 free-electron masses binds it by roughly 0.021 eV. (+1/0) is shallow: no deeper state of its electron was found, and a hydrogen-like model with a calculated band mass of 0.072 free-electron masses binds it by under 0.01 eV. No negative state was found to be stable in the gap (though the crossing (+2/−1) lies only 0.44 eV inside the conduction band).", "Counting from the valence-band top, the study from r²SCAN's energies, in HSE06's gap of 1.4 eV, has (+2/+1) shallow, about 0.021 eV from the conduction-band bottom by a hydrogen-like model; (+1/0) shallow, under 0.01 eV from the conduction-band bottom by a hydrogen-like model.", "At a charge of +2, it has 4 As at 2.52 Å and 6 Ga at 2.95 Å.", "At a charge of 0 it can rearrange, but the best such structure that was found misses being stable by 0.53 eV where it comes nearest: it has 6 As at 2.59 to 2.96 Å and 4 Ga at 2.71 to 2.80 Å.", "The defect's own relaxation in DD-RSH-CAM gained 0.01 eV at +2, 0.01 eV at +1, 0.01 eV at 0, 0.02 eV at −1 and 0.02 eV at −2.", "The functionals r²SCAN, HSE06 and DD-RSH-CAM agree that this defect can turn positive (a donor level), and that it is stable at a charge of +2, +1 and 0. A level counts here however deep it is, and needn't dope the crystal. Of the levels that can be compared, (+2/+1) differs most: r²SCAN, HSE06 and DD-RSH-CAM make it shallow by the same hydrogen-like model, and differ by under 1% of the gap. These results aren't independent: each hybrid starts from r²SCAN's structures and spins and tries no other charge, and r²SCAN takes HSE06's band edges.", "Across a series of dopants between the atoms in this crystal, r²SCAN, HSE06 and DD-RSH-CAM mostly agree on the trend of the levels that all three give as values. Among 16 dopants, 66 pairs of those levels have the same charges and lie at least 5% of the gap apart in some functional, and all three put 65 of these pairs in the same order. That leaves out any level that one of them doesn't settle, on which they may agree less. On whether a dopant can turn positive, negative, both or neither anywhere in the gap, they agree for 18 of the 18 whose stable charges all three give.", "The remaining notes are on the crystal's structure and ground state.", "At its size, the gap in r²SCAN is typically 20 to 40% too narrow, by our tests, and can be under half the real one."]}, "run_times": {"this_property": ["Our DFT code, r²SCAN DFPT permittivity and Born charges with their ground state (2 atoms, 8×8×8 k-mesh, further k-points of its own for the field's response): 8 s on 4 vCPUs (Intel Xeon).", "Our DFT code, RPA@r²SCAN dielectric matrix at one q-point with its ground state (2 atoms, 2×2×2 k-mesh, 408 empty bands, 150 eV screening cutoff): 3 s on 4 vCPUs (Intel Xeon).", "Our DFT code, DD-RSH-CAM single point (2 atoms, 7×7×7 k-mesh): 7 s on 16 vCPUs (Intel Xeon).", "Our DFT code, DD-RSH-CAM's screened stand-in single point with band energies (2 atoms, 7×7×7 k-mesh, bands at 1 k-point): 9 s on 16 vCPUs (Intel Xeon).", "Our DFT code, r²SCAN single point (2 atoms, 6×6×6 k-mesh): 3 s on 4 vCPUs (AMD EPYC).", "Our DFT code, HSE06 single point with band energies (2 atoms, 7×7×7 k-mesh, bands at 1 k-point): 8 s on 16 vCPUs (AMD EPYC).", "Our DFT code, r²SCAN single point with band energies (2 atoms, 7×7×7 k-mesh, bands at 4 k-points): 4 s on 4 vCPUs (AMD EPYC).", "Our DFT code, r²SCAN DFPT Γ-point phonons, permittivity and Born charges with their ground state (2 atoms, 8×8×8 k-mesh, further k-points of its own for the field's response): 16 s on 4 vCPUs (Intel Xeon).", "pydefect, finite-size charge corrections, 21 runs: 2 to 4 s each on 4 vCPUs (Intel Xeon), summing to 51 s.", "Its runs, timed or not, include those on the perfect crystal, and the semilocal search for the defect's structures."]}}